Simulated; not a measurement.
{"formula": "MgAg6Ga", "space_group": "P4/mmm", "property": "orbital make-up of the electronic states", "method": {"name": "r²SCAN, with Löwdin's projections of the states", "program": "our DFT code", "known_error": "In our tests on 61 crystals, our DFT code and VASP agreed within 0.05 eV on a centre and 1 point on a share nine times in ten, but another choice of orbitals often changes a share by 10 to 60% of itself, and typically moves a centre by 0.1 eV, or by 0.3 for an early metal's d and 0.7 for a metal's p."}, "notes": ["Our DFT code projects the states on free atoms' orbitals, made orthogonal by Löwdin's method, and our own script averages over energy, so counts and shares are approximate.", "A shell's centre is the mean energy of the middle 80% of its filled states, over all its element's atoms, and its marks are the means around their 10% and 90% points. Its count includes its share of the bonds, so a formally empty shell has one too.", "Energies are from the Fermi level, and states are counted down to −12 eV, or −17 for Ga 4s and Ga 4p. A shell may have gaps between its marks, so its centre is a mean and needn't be a level. Weight in a distant band can pull a mark far out, and the centre too.", "Densities of states are of both spins, and are converged to about 5%, except beside narrow peaks and in dips. Those at the Fermi level are averaged over about 0.1 eV, so beside a steep edge they take in its tail."], "caution": "Some of these results are doubtful; see the notes after them.", "structure": {"cell": {"a": 5.797, "c": 4.085}, "sites": [["Mg", "1a", 0, 0, 0], ["Ag", "2f", 0, 0.5, 0], ["Ag", "4k", 0.2517, 0.2517, 0.5], ["Ga", "1c", 0.5, 0.5, 0]], "relaxed_in": "r²SCAN", "starting_structure": "a calculated one from the Alexandria database"}, "values": {"filled_shells": {"Ag 4d": {"electrons_per_atom": 9.8, "centre_eV": -5.13, "lower_mark_eV": -6.3, "upper_mark_eV": -3.9}, "Ga 4s": {"electrons_per_atom": 1.5, "centre_eV": -6.4, "lower_mark_eV": -8.7, "upper_mark_eV": -1.7}, "Ga 4p": {"electrons_per_atom": 2.8, "centre_eV": -3.2, "lower_mark_eV": -6.5, "upper_mark_eV": -0.5}}, "states_at_the_fermi_level_per_eV_per_atom": 0.26, "mean_states_per_eV_per_atom_in_ranges_from_the_fermi_level": {"−1.5 to 0 eV": 0.29, "−0.3 to 0 eV": 0.27, "0 to 0.3 eV": 0.25, "0 to 1.5 eV": 0.27}, "shares_at_the_fermi_level_percent": {"Ga 4p": 26, "Ag 4d": 12, "Ga 4s": 4, "the rest": 57}, "states_at_the_fermi_level_per_eV_per_atom_of_its_element": {"Ag 4d": 0.043, "Ga 4s": 0.086, "Ga 4p": 0.55}}, "ground_state": {"method": "r²SCAN", "program": "our DFT code", "energy_above_hull_meV_per_atom": 21, "magnetic_order": "none"}, "notes_on_the_results": {"notes": ["Within 1.5 eV of the Fermi level the density of states, per eV and atom and averaged over about 0.1 eV, is highest (0.34) at −0.70 eV. Within 1.5 eV of the Fermi level it is lowest (0.21) at the lower end of that range.", "The rest of the states lies in shells that aren't named, such as most elements' outer s, or in no orbital, as between the atoms. At the Fermi level it is so large that the named shells are a poor description. Most metals' empty p shells aren't projected on, so their neighbours' counts and shares take in part of that weight."]}, "run_times": {"this_property": ["Our DFT code, r²SCAN single point with density of states (8 atoms, 324 k-points, 2,304-point k-mesh for the density of states): 16 s on 16 vCPUs (AMD EPYC)."]}}